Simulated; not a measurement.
{"formula": "CsGdZnTe3", "space_group": "Cmcm", "property": "relaxed structure and ground state", "method": {"name": "revPBE+D3", "program": "dft", "in_general": "The crystal is relaxed with density functional theory in a plane-wave PAW code, using revPBE+D3, with spin. That is revPBE, a GGA functional, with the D3(BJ) correction for dispersion forces. DFT starts from a learned potential's guess (PET-MAD or PET-OMat) where that lies near the starting structure, and from the starting structure too where the guess goes far. A few collinear magnetic orders are tried wherever a moment survives, and the relaxation keeps the starting symmetry unless such an order lowers it. All this is at 0 K, for perfectly ordered crystals, without zero-point energy, spin–orbit coupling or a Hubbard U.", "caveats": ["Spin–orbit coupling, which is left out, may narrow this gap. In our tests on 257 tellurides, pooled over methods from PBE and r²SCAN to hybrids and G₀W₀, it took 0.2 eV off the gap in the median, and up to 0.6."]}, "structure": {"cell": {"a": 4.349, "b": 16.69, "c": 11.573}, "sites": [["Cs", "4c", 0, 0.2554, 0.25], ["Gd", "4a", 0, 0, 0], ["Zn", "4c", 0, 0.5399, 0.25], ["Te", "4c", 0, 0.9396, 0.25], ["Te", "8f", 0, 0.3745, 0.5566]], "relaxed_in": "revPBE+D3", "starting_structure": "a measured one from the Crystallography Open Database", "before_relaxation": {"space_group": "Cmcm", "cell": {"a": 4.416, "b": 16.715, "c": 11.699}, "sites": [["Cs", "4c", 0, 0.2562, 0.25], ["Gd", "4a", 0, 0, 0], ["Zn", "4c", 0, 0.54, 0.25], ["Te", "4c", 0, 0.9411, 0.25], ["Te", "8f", 0, 0.3762, 0.5584]]}}, "values": {"volume_Å3_per_atom": 35.0, "density_g_per_cm3": 5.84, "formation_energy_eV_per_atom": -1.051, "band_gap_eV": 0.97, "least_direct_gap_eV": 0.98, "magnetic_order": "antiferromagnetic", "net_spin_moment_μB_per_formula_unit": 0.0, "largest_atomic_spin_moment_μB": 6.9}, "measured": ["Measured at 153 K: a = 4.416 Å, b = 16.715 Å and c = 11.699 Å (Yao et al., Inorganic Chemistry, 2004; COD 4312032). The relaxed volume is 2.7% smaller. In the measured cell, the relaxed fractional coordinates put every atom within 0.04 Å of its measured place."], "notes_on_the_results": {"notes": ["Relaxed CsGdZnTe₃: space group Cmcm, 12 atoms in the primitive cell, 35.00 Å³ per atom, 5.84 g/cm³", "Neighbours: Cs has 8 Te (2 at 3.77, 4 at 3.80 and 2 at 4.07 Å). Gd has 6 Te (2 at 3.06 and 4 at 3.09 Å) [GdTe₆ octahedron]. Zn has 4 Te (2 at 2.65 and 2 at 2.74 Å) [ZnTe₄ tetrahedron, angles 105 to 115°]. Te1 has 2 Zn at 2.74 Å (105° apart), 2 Gd at 3.06 Å and 2 Cs at 3.77 Å. Te2 has 1 Zn at 2.65 Å, 2 Gd at 3.09 Å and 3 Cs (2 at 3.80 and 1 at 4.07 Å). The shortest Gd–Zn distance is 3.68 Å.", "Formation energy: −1.051 eV per atom, from bcc Cs (space group Im-3m), hcp Gd (space group P6_3/mmc, antiferromagnetic in revPBE+D3, unlike the real metal), hcp Zn (space group P6_3/mmc) and trigonal Te (space group P3_121).", "Magnetism: antiferromagnetic, with no net moment. Spins are opposed in all of the Gd–Gd pairs at 4.35 Å and in all at 5.79 Å. The spins form alternating (112) layers, 3.4 Å apart. The pairs that Te bridges at over 140° are Gd–Te–Gd at 5.79 Å (142°), all opposed. The moments within atomic spheres, whose radii are about 0.4 of each atom's shortest bond and so grow with it, are Gd ±6.90 μB.", "This is the lowest state found from nine collinear starts. On the structure relaxed from parallel spins, rougher runs with fewer k-points give the states these energies in meV per Gd, by the share of Gd–Gd pairs that are opposed: this order (all at 4.35 Å, all at 5.79 Å and half at 8.62 Å), −5.7; all at 4.35 Å, half at 5.79 Å and half at 8.62 Å, −4.9; all at 4.35 Å, none at 5.79 Å and half at 8.62 Å, −4.1; none at 4.35 Å, all at 5.79 Å and all at 8.62 Å, −1.8; parallel, 0. With the full k-points, and relaxed only where that promised a gain, this state lies 4.8 meV per Gd below parallel spins. This order promised next to none, so its structure is the one to which the parallel start relaxed. The list leaves out further states, from −1.8 up.", "Band gap (revPBE+D3): 0.97 eV, indirect. The least direct gap is 0.98 eV. That is in the zone of the magnetic cell, which is twice as large as the crystal's primitive cell and folds its bands. Spin–orbit coupling, which is left out, may narrow this gap. In our tests on 257 tellurides, pooled over methods from PBE and r²SCAN to hybrids and G₀W₀, it took 0.2 eV off the gap in the median, and up to 0.6."]}, "run_times": {"this_calculation": ["revPBE+D3 single point, 11 runs (spin-polarised): from 29 s (12 atoms, 24 k-points) to 94 s (24 atoms, 24 k-points, light settings) on 4 vCPUs (Intel Xeon), summing to 9.3 min.", "revPBE+D3 single point, 4 runs (24 atoms, spin-polarised): from 11 s (24 k-points, light settings) to 28 s (72 k-points) on 16 vCPUs, summing to 61 s.", "revPBE+D3 relaxation (12 atoms, 40 k-points, spin-polarised, 7 steps): 12 s on 16 vCPUs (AMD EPYC).", "revPBE+D3 single point with band energies, 2 runs (24 atoms, 72 k-points, spin-polarised): 44 s (bands at 36 k-points) and 81 s (bands at 86 k-points) on 16 vCPUs (AMD EPYC).", "s-dftd3, D3 dispersion energies at several volumes (12 atoms): 1 s on 4 vCPUs (Intel Xeon).", "Together these used 90 vCPU-minutes."]}}